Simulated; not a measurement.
{"formula": "Al2SnO4", "space_group": "Ama2", "property": "Seebeck coefficient against doping and temperature", "of": {"carriers": "electrons"}, "method": {"name": "Boltzmann equation at a constant relaxation time, on r²SCAN's bands with spin–orbit coupling", "program": "The DFT code and BoltzTraP2 26.3.1", "known_error": "In our only tests with gaps over 1 eV in r²SCAN, on three oxides and TiCoSb, whose gaps reach 2.2 eV, it fell short of all 14 measured coefficients, typically by a third. Our checks add no k-points between the lines that a note describes, so a value can occasionally be off by several times what they show, above all where many bands cross near an edge, as in a supercell."}, "notes": ["Each mass is that of one parabolic band with as many electrons and the same conductivity or Seebeck coefficient.", "The values without an axis are for grains of all orientations side by side.", "While one sign of carrier conducts, the coefficient depends on how the relaxation time changes with energy, and not on its length. The second set of values has scattering in proportion to the density of states, which in doped crystals missed measurements by more, nearly always falling short, and sometimes had the wrong sign.", "The highest power factor is sought among the dopings of 10¹⁷ to 10²¹ per cm³ that give the coefficient the carriers' own sign, and leave the Fermi level within 0.5 eV of the gap.", "Doping only moves the Fermi level in the static crystal's bands, which is crude at 10²¹ per cm³. Phonon drag and polarons are left out, and whether the crystal can be so doped or so heated isn't calculated.", "The remaining notes are on the crystal's structure and ground state.", "The gap in r²SCAN is typically 20 to 30% too narrow, by our tests."], "structure": {"cell": {"a": 8.311, "b": 9.404, "c": 5.036}, "sites": [["Al", "8c", 0.0533, 0.1704, 0], ["Sn", "4b", 0.25, 0.051, 0.4803], ["O", "4a", 0, 0, 0.0947], ["O", "4b", 0.25, 0.1839, 0.1405], ["O", "8c", 0.0666, 0.1977, 0.6534]], "relaxed_in": "r²SCAN", "starting_structure": "a calculated one, made by putting other elements into a structure from the Materials Project or the Crystallography Open Database and relaxing it with the learned potential PET-OMat"}, "values": {"net_doping_per_cm3": [1e+18, 1e+19, 1e+20, 1e+21], "seebeck_coefficient_microvolt_per_K": {"300 K": [-584, -387, -202, -61], "600 K": [-677, -479, -284, -106], "900 K": [-721, -523, -326, -136]}, "seebeck_coefficient_with_scattering_by_density_of_states_microvolt_per_K": {"300 K": [-492, -300, -138, -45], "600 K": [-616, -418, -230, -76], "900 K": [-672, -474, -279, -100]}, "seebeck_coefficient_by_axis_microvolt_per_K": {"a": {"300 K": [-585, -389, -204, -60], "600 K": [-678, -480, -284, -106], "900 K": [-721, -523, -326, -136]}, "b": {"300 K": [-550, -354, -174, -55], "600 K": [-653, -455, -263, -106], "900 K": [-714, -516, -321, -147]}, "c": {"300 K": [-598, -401, -212, -63], "600 K": [-684, -486, -290, -106], "900 K": [-724, -525, -327, -134]}}, "conductivity_over_relaxation_time_1e18_per_ohm_m_s": {"300 K": [0.031, 0.31, 3.0, 26], "600 K": [0.028, 0.28, 2.7, 24], "900 K": [0.025, 0.25, 2.5, 22]}, "conductivity_over_relaxation_time_by_axis_1e18_per_ohm_m_s": {"a": {"300 K": [0.036, 0.35, 3.5, 31], "600 K": [0.032, 0.32, 3.2, 29], "900 K": [0.029, 0.29, 2.9, 26]}, "b": {"300 K": [0.018, 0.18, 1.6, 9.6], "600 K": [0.013, 0.13, 1.2, 9.4], "900 K": [0.011, 0.11, 1.0, 9.0]}, "c": {"300 K": [0.039, 0.39, 3.9, 37], "600 K": [0.038, 0.38, 3.8, 35], "900 K": [0.035, 0.35, 3.5, 32]}}, "fermi_level_above_the_conduction_band_bottom_eV": {"300 K": [-0.1, -0.04, 0.03, 0.17], "600 K": [-0.27, -0.15, -0.02, 0.16], "900 K": [-0.46, -0.28, -0.1, 0.13]}, "conductivity_mass_in_electron_masses": {"300 K": [0.92, 0.92, 0.94, 1.1], "600 K": [1.0, 1.0, 1.0, 1.2], "900 K": [1.1, 1.1, 1.1, 1.3]}, "seebeck_mass_in_electron_masses": {"300 K": [2.0, 2.0, 2.1, 2.1], "600 K": [2.1, 2.1, 2.1, 1.9], "900 K": [1.9, 1.9, 1.9, 1.8]}, "highest_power_factor_over_relaxation_time_1e10_W_per_m_K2_s": {"300 K": 14, "600 K": 31, "900 K": 44}, "doping_at_that_power_factor_per_cm3": {"300 K": 3e+20, "600 K": 5e+20, "900 K": 6e+20}, "seebeck_coefficient_at_that_power_factor_microvolt_per_K": {"300 K": -134, "600 K": -159, "900 K": -173}, "gap_of_these_bands_eV": 4.04}, "ground_state": {"method": "r²SCAN", "program": "dft", "energy_above_hull_meV_per_atom": 82, "magnetic_order": "none"}, "notes_on_the_results": {"notes": ["The bands have a gap of 4.04 eV, against a gap of 4.06 eV without spin–orbit coupling.", "Within 0.3 eV of their bottom, the conduction bands have minima at Γ (one valley) and at the zone-boundary point k = (0, 0.5, 0.5) (2 valleys, 0.02 eV higher). Here k is in the reciprocal axes of the conventional cell. Valleys with a barrier of under 15 meV between them count as one. Where two bands cross, the interpolation can make the crossing look like a valley.", "The sums count the calculated bands' states within 1.2 eV of the band edges, with BoltzTraP2's limit on the Fermi function's argument (fd._FD_XMAX) set to 60. For the second set, our script finds the mean squared velocity at each energy in bins of 0.005 meV, on up to eight randomly shifted k-meshes.", "BoltzTraP2 interpolated the bands from 677 k-points that symmetry leaves distinct, and misses further points near the edges by about 1 meV. The crystal's lattice planes lie up to 8.3 Å apart, so each k-point near a band edge was put on a line of 16 across the zone, at right angles to those planes. As a check, the sums were repeated with lines of half as many, and with a Fourier series that is smoother from one line to the next, each time with other random shifts. That changes the given tables of Seebeck coefficients and conductivities by 2% or less, with a coefficient's size taken as at least 86 μV/K and at most 500."]}, "run_times": {"this_property": ["r²SCAN+SOC single point with band energies, 3 runs (14 atoms, 48 k-points): from 13 s (bands at 17 k-points) to 55 s (bands at 198 k-points) on 16 vCPUs (AMD EPYC), summing to 87 s.", "r²SCAN+SOC single point with band energies, 2 runs (14 atoms, 48 k-points, bands at 224 k-points): 69 s to 2.0 min each on 16 vCPUs (Intel Xeon).", "BoltzTraP2, band interpolation and Boltzmann transport, 3 runs (14 atoms, 14 bands): from 29 s (677 irreducible k-points) to 34 s (389 irreducible k-points) on 4 vCPUs (AMD EPYC), summing to 97 s.", "BoltzTraP2, band interpolation and search for valleys (14 atoms, 14 bands, 235 irreducible k-points): 3 s on 4 vCPUs (AMD EPYC).", "Together these used 81 vCPU-minutes."]}}